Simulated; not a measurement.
{"formula": "Co2Pd2Pt", "space_group": "Immm", "property": "optical response and colour of a metal", "method": {"name": "r²SCAN", "program": "dft", "known_error": "In our tests on 21 metals, its reflectance near 633 nm missed the measured one by 4 percentage points in the median, but by 19 to 28 in copper, TiN and AuAl₂, and in an earlier test by 38 in VN."}, "notes": ["The spectrum is that of independent particles, without local fields or spin–orbit coupling. The free electrons' damping isn't calculated, but taken as 0.1 eV. The transitions between bands are smeared by 0.1 eV, and their lifetimes, which would smooth peaks and dips, are left out.", "A reflectance is a flat surface's at normal incidence, and the colour is that of its mirror reflection in daylight. They and ε are means over polarisations. The film is free-standing and has that mean ε, and the sunlight is AM1.5G. The sphere is far smaller than the wavelength, and a value for a range is a mean over photon energy.", "These are the figures of the magnetic order that is given, and can change much with that order. The plasma energy and colour can be far off if the moments are false.", "The lowest plasmon is taken as the first energy at which ε₁ rises through zero with an ε₂ under 2, or under 5 if that zero is sharp.", "The remaining notes are on the crystal's structure and ground state.", "r²SCAN puts the magnetic metals Cr, Fe and Co too low in energy beside many of their compounds, so one that has been made can seem unstable, most of all where that element is among its competing phases.", "r²SCAN can give a metal moments that are too large, or that the real one lacks, and can choose the wrong order."], "values": {"unscreened_plasma_energy_of_free_electrons_eV": 5.77, "least_unscreened_plasma_energy_over_polarisations_eV": 5.03, "polarisation_of_plasmon_and_onset": "along a", "lowest_plasmon_eV": null, "interband_onset_eV": null, "reflectance_percent": {"450 nm": 63, "550 nm": 65, "633 nm": 67, "650 nm": 68}, "permittivity_at_633_nm": {"ε1": -12, "ε2": 24}, "interband_ε2": {"0.5 eV": 71, "0.75 eV": 55, "1 eV": 43, "1.25 eV": 42, "1.5 eV": 38, "2 eV": 23, "3 eV": 13, "5 eV": 5.6}, "plasmonic_quality_−ε1/ε2_at_633_nm": 0.51, "colour_CIELAB": {"L*": 85, "a*": 0, "b*": 2, "C*": 2}, "sunlight_absorbed_by_an_opaque_piece_percent": 31, "daylight_through_a_10_nm_film_percent": 19, "width_of_hyperbolic_range_eV": 0.0, "absorption_of_a_small_sphere_in_water_um2_per_um3": {"400 to 700 nm": 14, "700 to 1350 nm": 3.4}, "mean_interband_ε2_from_800_to_2500_nm": 48}, "structure": {"cell": {"a": 2.691, "b": 3.756, "c": 13.517}, "sites": [["Co", "4i", 0, 0, 0.4035], ["Pd", "4i", 0, 0, 0.1965], ["Pt", "2a", 0, 0, 0]], "relaxed_in": "r²SCAN", "starting_structure": "a calculated one from the Alexandria database"}, "ground_state": {"method": "r²SCAN", "program": "dft", "energy_above_hull_meV_per_atom": 38, "magnetic_order": "ferromagnetic"}, "notes_on_the_results": {"notes": ["The free electrons' plasma energy is 5.77 eV (6.8 along a, 5.3 along b and 5.0 along c). The plasmon is given for light polarised along a, where the crystal conducts best. That polarisation's ε₁ first rises through zero at 7.74 eV, but with an ε₂ of 2.8 that is too damped to count as a plasmon. With such a loss a zero counts only if its width is under a fifth of its energy, and this one's width is 5.23 eV. That polarisation has no plasmon up to 24 eV.", "For light polarised along a, the ε₂ of the transitions between bands is already over 1 at 0.3 eV, the lowest energy that is looked at, so no onset is given.", "The absorption of a small sphere of it in water has no strong, clear peak between 0.5 and 5 eV, but rises to 95 μm² per μm³ by 5 eV. The sphere's plasmon needs ε₁ near −3.5 and a small ε₂.", "From 7.51 eV to 8 eV, the highest that is looked at, ε₁ is negative for one polarisation and positive for another. But to count as hyperbolic it has to be larger in size than ε₂ in both, and no such range is 0.05 eV wide. Within that stretch it comes nearest at 7.95 eV, where ε is 0.17 + 3.0i along a, 0.01 + 3.0i along b and −0.16 + 2.9i along c."]}, "run_times": {"this_property": ["r²SCAN single point with independent-particle optics (5 atoms, 1,280 k-points, 640-point k-mesh for the optics, 97 bands, k·p interpolation between the k-points, spin-polarised): 4.3 min on 4 vCPUs (AMD EPYC)."]}}